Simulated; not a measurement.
{"material": "amorphous Si₃N₄", "defect": "Re in place of Si", "method": "These results are calculated by density functional theory, in the hybrid HSE06 unless a key names another functional. The film is modelled by 6 periodic cells, with no surface, which were chosen from 32 for a low energy, a wide gap and few dangling bonds. First learned NEP potentials quenched them from the melt at about 20 K/ps and a chosen density, with springs against gas molecules, and the learned PET-MAD-S 1.6 annealed those. r²SCAN then aged each by keeping whichever of over 100 local disturbances lowered it, and r²SCAN+rVV10 relaxed it to zero stress. Plain r²SCAN then relaxed its atoms once more. Each site is a random Si atom of a cell. The film only relaxes about the defect, and isn't melted or annealed with it, so an impurity that was there during growth may be bonded otherwise. Our plane-wave PAW DFT code relaxed each charge at fixed volume and spin, first in r²SCAN (500 eV) from distorted starts and from the neighbouring charges' structures, and then in HSE06 (450 eV) from the best of those, at Γ. Spin–orbit coupling and zero-point motion are left out. Charged cells have Kumagai and Oba's correction, and vertical levels that of Gake et al., both in our own code, with the film's dielectric constants from perturbation theory in r²SCAN, at Γ in one to three of its cells.", "known_error": "In our tests, mostly on vacancies, H and main-group guests in oxides and nitrides, a site's thermodynamic level in HSE06 moved by 0.05 eV in VASP at the same structures (root mean square), by 0.2 in a cell four times as large, and by 0.2 with 60% more starts, which moved a mean of six sites by 0.1. Most hardly moved, and a few by 1 eV or more. Those starts moved HSE06's vertical levels by 0.4 eV, and formation energies in both HSE06 and r²SCAN by 0.2, apart from two sites in Si₃N₄. Where we compared them, HSE06's gaps of such cells lay from about 1.5 eV under measured ones (SiO₂ and AlN) to about 1 over (Nb₂O₅), so whether a level near an edge is in a real film's gap isn't settled.", "check_against_measurements": "We found no measured level of an identified defect in an amorphous nitride. In HSE06, eleven vertical levels in amorphous oxides were 0.9 eV from measured absorption, photoemission and detrapping energies (root mean square), which misses our bar of 0.6, though an absorption also has the attraction that these leave out. The error in a change was 1.2 eV, against 2.1 for predicting none. HSE06's thermodynamic levels in two silicate glasses failed against redox potentials in melts: under 80% of pairs were in order, and changes were worse than predicting none. A melt compensates each charge and these cells don't, and the errors follow the defect's charge, by about 1 eV for each unit.", "definitions": "A level is the Fermi level at which two relaxed charges are equal in energy, whatever barrier lies between them. A vertical level keeps the atoms of its first charge, and has no attraction between electron and hole. Each method's edges are its own highest filled and lowest empty levels of the same cell with nothing added. They can be tail states, and they and the film's own traps can lie on the miscoordinated atoms that a fast quench leaves. U is the level at which a charge gains an electron less that at which it loses one. It is given only at sites where every carrier is on or beside the defect, and the spin on the Re changes in both steps with no bond between anions made or broken, so its mean needn't be the difference of the mean levels. A carrier counts as spread if under about half of it lies in a sphere of 15 atoms' volume. So small a cell can't hold a shallow, hydrogen-like state. A state with no unpaired electron is spin-restricted. Each method has its own state of each charge, which is the lowest that it found, except that one with a spread carrier has to be 0.7 eV lower to count, and one with a carrier trapped elsewhere 0.5 eV. Charges that weren't tried can be lower, as the film itself can trap further carriers. A bond is any contact within 0.45 Å of the covalent radii's sum that no third atom bridges at over 80°. Formation energies have the Fermi level at the method's own valence edge, and exchange atoms with hcp Re and Si. They leave out what the glass itself gained, where undoing the defect shows a gain. If the Re held all the change, its formal valence would be the charge plus 4. An atom's spin or share is that in its Voronoi cell.", "charges_tried": ["+3", "+2", "+1", "0", "−1"], "site": "4 of 6", "place_angstrom": [4.2, 5.05, 8.19], "bonds_of_the_Si_that_was_there_in_r2scan": "N at 1.67, N at 1.72, N at 1.75, N at 1.80 Å", "the_host_cells_atoms_by_number_of_bonds_in_r2scan": {"N": {"2": 3, "3": 56, "4": 5}, "Si": {"4": 46, "5": 2}}, "structure_before_relaxing_made_from_the_r2scan_host": {"lattice_angstrom": [[10.895, -0.11, -0.23], [-0.111, 10.593, 0.037], [-0.231, 0.037, 10.568]], "positions_angstrom": {"N1": [8.18, 4.23, 0.93], "N2": [6.52, 0.1, 9.46], "N3": [7.82, 9.2, 4.79], "N4": [3.16, 2.53, 0.58], "N5": [0.16, 4.86, 8.09], "N6": [5.73, 0.32, 6.84], "N7": [5.23, 3.56, 2.25], "N8": [5.9, 0.13, 4.06], "N9": [1.57, 10.33, 7.78], "N10": [7.11, 6.58, 0.59], "N11": [5.29, 4.15, 7.15], "N12": [2.09, 9.65, 10.44], "N13": [7.27, 9.54, 2.02], "N14": [4.32, 7.58, 6.56], "N15": [3.23, 3.65, 5.17], "N16": [2.48, 4.24, 2.72], "N17": [7.47, 2.34, 8.16], "N18": [1.25, 0.19, 2.22], "N19": [9.86, 2.35, 6.88], "N20": [9.54, 6.27, 9.98], "N21": [8.59, 1.46, 0.4], "N22": [4.88, 6.47, 9.06], "N23": [1.02, 7.09, 6.51], "N24": [9.58, 3.28, 4.01], "N25": [4.81, 5.26, 4.49], "N26": [6.9, 1.74, 2.34], "N27": [1.92, 1.7, 6.45], "N28": [6.91, 8.38, 7.76], "N29": [8.71, 10.39, 7.96], "N30": [4.51, 9.2, 8.72], "N31": [4.66, 8.19, 0.63], "N32": [4.71, 6.1, 1.79], "N33": [8.92, 7.16, 2.11], "N34": [7.29, 5.13, 8.63], "N35": [2.18, 9.92, 4.8], "N36": [9.76, 3.53, 9.56], "N37": [10.87, 2.75, 1.55], "N38": [7.17, 5.26, 3.31], "N39": [8.37, 8.78, 10.25], "N40": [5.85, 2.62, 10.38], "N41": [7.79, 4.11, 5.99], "N42": [1.22, 1.8, 4.05], "N43": [1.27, 2.48, 8.97], "N44": [5.33, 8.03, 3.6], "N45": [9.33, 7.93, 6.5], "N46": [3.6, 4.05, 9.38], "N47": [-0.28, 8.82, 8.97], "N48": [2.66, 8.55, 2.48], "N49": [1.31, 4.8, 0.21], "N50": [10.42, 10.21, 5.78], "N51": [2.99, 6.85, 4.39], "N52": [9.47, 0.51, 3.03], "N53": [5.72, 2.46, 4.88], "N54": [2.82, 5.52, 7.28], "N55": [0.02, 5.5, 2.73], "N56": [2.38, 7.81, 8.79], "N57": [3.78, 1.49, 3.0], "N58": [8.13, 1.24, 5.53], "N59": [3.88, 1.31, 8.79], "N60": [9.49, 5.95, 4.81], "N61": [0.95, 4.51, 5.32], "N62": [0.29, 7.95, 4.06], "N63": [0.25, 8.2, 1.18], "N64": [6.75, 6.78, 5.57], "Si65": [7.53, 9.54, 8.91], "Si66": [2.08, 3.61, 10.06], "Si67": [6.29, 0.96, 5.51], "Si68": [5.5, 5.11, 2.94], "Si69": [5.27, 7.87, 7.98], "Si70": [10.62, 7.15, 2.35], "Si71": [8.03, 5.71, 1.96], "Si72": [4.94, 7.01, 5.02], "Si73": [5.34, 6.65, 0.23], "Si74": [1.35, 0.1, 6.06], "Si75": [7.65, 8.09, 6.18], "Si76": [7.79, 5.53, 4.99], "Si77": [5.13, 0.16, 8.33], "Si78": [10.46, 7.28, 5.35], "Si79": [6.63, 3.06, 1.33], "Si80": [-0.21, 3.17, 8.38], "Si81": [4.85, 3.74, 5.55], "Si82": [8.1, 0.59, 1.91], "Si83": [1.75, 2.88, 5.28], "Si84": [2.38, 0.58, 3.5], "Si85": [2.02, 8.28, 4.08], "Si86": [7.11, 1.65, 9.69], "Si87": [3.44, 8.7, 9.91], "Si88": [10.62, 5.05, 9.49], "Si89": [6.99, 3.97, 7.55], "Si90": [8.9, 2.9, 5.45], "Si91": [9.89, 9.35, 7.28], "Si92": [9.53, 2.9, 0.5], "Si93": [7.93, 5.56, 10.0], "Si94": [7.91, 8.21, 1.15], "Si95": [9.12, -0.08, 4.68], "Si96": [0.98, 4.37, 1.87], "Si97": [1.35, 9.15, 8.96], "Si98": [4.19, 7.75, 2.26], "Si99": [2.68, 7.22, 7.19], "Si100": [3.54, 2.98, 2.14], "Si101": [11.0, 1.32, 2.58], "Si102": [2.93, 5.1, 4.26], "Si103": [5.48, 1.63, 3.37], "Si104": [6.51, 9.3, 3.63], "Si105": [1.56, 9.36, 1.39], "Si106": [1.18, 5.39, 6.84], "Si107": [2.27, 1.35, 8.1], "Si108": [10.42, 4.69, 4.07], "Si109": [8.53, 1.32, 7.27], "Si110": [9.9, 7.98, 10.1], "Si111": [4.21, 2.55, 9.93], "Re112": [4.2, 5.05, 8.19]}}, "gap_in_hse06_ev": 4.14, "gap_in_r2scan_ev": 3.26, "levels": [{"charges": "+3/+2", "above_valence_edge_in_hse06_ev": -0.57, "below_conduction_edge_in_hse06_ev": 4.71, "above_valence_edge_in_r2scan_ev": -0.93, "notes_on_hse06": ["Here it lies below the valence edge, so charge +3 is at best metastable."]}, {"charges": "+2/+1", "above_valence_edge_in_hse06_ev": 0.54, "below_conduction_edge_in_hse06_ev": 3.6, "above_valence_edge_in_r2scan_ev": 0.14}, {"charges": "+1/0", "above_valence_edge_in_hse06_ev": 2.17, "below_conduction_edge_in_hse06_ev": 1.97, "above_valence_edge_in_r2scan_ev": 1.69}, {"charges": "0/−1", "above_valence_edge_in_hse06_ev": 3.27, "below_conduction_edge_in_hse06_ev": 0.87, "above_valence_edge_in_r2scan_ev": 2.57}], "vertical_levels": [{"from_charge": "+3", "to_charge": "+2", "above_valence_edge_in_hse06_ev": 0.02, "below_conduction_edge_in_hse06_ev": 4.12}, {"from_charge": "+2", "to_charge": "+1", "above_valence_edge_in_hse06_ev": 1.18, "below_conduction_edge_in_hse06_ev": 2.95}, {"from_charge": "+1", "to_charge": "+2", "above_valence_edge_in_hse06_ev": -0.07, "below_conduction_edge_in_hse06_ev": 4.21, "notes_on_hse06": ["Here it lies within the valence band."]}, {"from_charge": "+1", "to_charge": "0", "above_valence_edge_in_hse06_ev": 2.69, "below_conduction_edge_in_hse06_ev": 1.44}, {"from_charge": "0", "to_charge": "+1", "above_valence_edge_in_hse06_ev": 1.64, "below_conduction_edge_in_hse06_ev": 2.5}, {"from_charge": "0", "to_charge": "−1", "above_valence_edge_in_hse06_ev": 3.95, "below_conduction_edge_in_hse06_ev": 0.18}, {"from_charge": "−1", "to_charge": "0", "above_valence_edge_in_hse06_ev": 2.41, "below_conduction_edge_in_hse06_ev": 1.73}], "u_by_charge_in_hse06_ev": {"+2": 1.11, "+1": 1.63, "0": 1.1}, "states_in_hse06": [{"charge": "+3", "unpaired_electrons": 0, "formation_energy_in_r2scan_ev": 4.31, "correction_included_in_hse06_ev": 2.42, "bonds_of_the_added_Re": "N at 1.76, N at 1.81, N at 1.86, N at 1.89, N at 2.50 Å", "other_minima": [{"uncorrected_energy_over_this_in_hse06_ev": -0.14, "unpaired_electrons": 2, "carriers": "some trapped elsewhere in the film"}], "unpaired_electrons_tried_in_either_method": [0, 2], "starts": {"HSE06": 2, "r²SCAN": 13}, "largest_force_ev_per_angstrom": 0.024, "relaxed_positions_of_atoms_that_moved_over_0.15_angstrom": {"N11": [5.31, 4.04, 7.03], "N14": [4.35, 7.44, 6.64], "N20": [9.41, 6.24, 9.89], "N22": [4.88, 6.68, 9.2], "N34": [6.82, 5.02, 8.77], "Si73": [5.37, 6.8, 0.38], "Si81": [4.83, 3.69, 5.4], "Re112": [4.39, 5.16, 8.21]}}, {"charge": "+2", "unpaired_electrons": 1, "carriers": "on or beside the defect", "lowest_of_the_charges_tried_at_fermi_levels": "below 0.54 eV", "formation_energy_in_r2scan_ev": 3.38, "correction_included_in_hse06_ev": 1.2, "bonds_of_the_added_Re": "N at 1.80, N at 1.88, N at 1.89, N at 1.91, N at 2.39 Å", "atoms_with_most_spin": [{"atom": "Re112", "spin": 0.7}], "other_minima": [{"uncorrected_energy_over_this_in_hse06_ev": 0.61, "unpaired_electrons": 3, "carriers": "some trapped elsewhere in the film"}], "unpaired_electrons_tried_in_either_method": [1, 3], "starts": {"HSE06": 2, "r²SCAN": 13}, "largest_force_ev_per_angstrom": 0.02, "relaxed_positions_of_atoms_that_moved_over_0.15_angstrom": {"N11": [5.33, 3.98, 7.02], "N20": [9.39, 6.24, 9.88], "N22": [4.9, 6.73, 9.23], "N31": [4.66, 8.34, 0.71], "N34": [6.81, 5.02, 8.75], "Si73": [5.38, 6.82, 0.38], "Si93": [7.78, 5.53, 9.99], "Re112": [4.48, 5.15, 8.24]}}, {"charge": "+1", "unpaired_electrons": 2, "carriers": "on or beside the defect", "lowest_of_the_charges_tried_at_fermi_levels": "above 0.54 eV and below 2.17 eV", "formation_energy_in_r2scan_ev": 3.52, "correction_included_in_hse06_ev": 0.39, "bonds_of_the_added_Re": "N at 1.83, N at 1.91, N at 1.94, N at 1.99, N at 2.33 Å", "atoms_with_most_spin": [{"atom": "Re112", "spin": 1.39}, {"atom": "N54", "spin": 0.13, "from_the_added_atom_angstrom": 2.0, "bonds": "Si at 1.71, Si at 1.72, Re at 1.99 Å"}, {"atom": "N46", "spin": 0.1, "from_the_added_atom_angstrom": 1.8, "bonds": "Si at 1.74, Si at 1.76, Re at 1.83 Å"}], "other_minima": [{"uncorrected_energy_over_this_in_hse06_ev": 0.5, "unpaired_electrons": 0}], "unpaired_electrons_tried_in_either_method": [0, 2], "starts": {"HSE06": 2, "r²SCAN": 8}, "largest_force_ev_per_angstrom": 0.011, "relaxed_positions_of_atoms_that_moved_over_0.15_angstrom": {"N11": [5.38, 3.96, 7.01], "N20": [9.4, 6.24, 9.88], "N22": [4.95, 6.79, 9.21], "N30": [4.43, 9.33, 8.69], "N31": [4.67, 8.35, 0.71], "N34": [6.84, 5.0, 8.76], "Si69": [5.25, 8.05, 7.98], "Si73": [5.39, 6.84, 0.35], "Re112": [4.57, 5.13, 8.27]}}, {"charge": "0", "unpaired_electrons": 1, "carriers": "on or beside the defect", "lowest_of_the_charges_tried_at_fermi_levels": "above 2.17 eV and below 3.27 eV", "formation_energy_in_r2scan_ev": 5.21, "bonds_of_the_added_Re": "N at 1.86, N at 1.91, N at 1.98, N at 2.06, N at 2.30 Å", "atoms_with_most_spin": [{"atom": "Re112", "spin": 0.72}], "other_minima": [{"uncorrected_energy_over_this_in_hse06_ev": 0.12, "unpaired_electrons": 3}], "unpaired_electrons_tried_in_either_method": [1, 3], "starts": {"HSE06": 2, "r²SCAN": 11}, "largest_force_ev_per_angstrom": 0.022, "relaxed_positions_of_atoms_that_moved_over_0.15_angstrom": {"N11": [5.42, 3.96, 6.98], "N20": [9.41, 6.24, 9.88], "N22": [4.98, 6.82, 9.21], "N30": [4.42, 9.35, 8.68], "N31": [4.68, 8.36, 0.72], "N34": [6.89, 5.0, 8.75], "Si69": [5.23, 8.04, 7.97], "Si73": [5.4, 6.84, 0.34], "Re112": [4.63, 5.1, 8.3]}}, {"charge": "−1", "unpaired_electrons": 0, "carriers": "on or beside the defect", "lowest_of_the_charges_tried_at_fermi_levels": "above 3.27 eV", "formation_energy_in_r2scan_ev": 7.78, "correction_included_in_hse06_ev": 0.04, "bonds_of_the_added_Re": "N at 1.90, N at 1.95, N at 1.95, N at 2.15, N at 2.23 Å", "other_minima": [{"uncorrected_energy_over_this_in_hse06_ev": -0.36, "unpaired_electrons": 2, "carriers": "some trapped elsewhere in the film"}, {"uncorrected_energy_over_this_in_hse06_ev": -0.15, "unpaired_electrons": 4, "carriers": "some trapped elsewhere in the film"}, {"uncorrected_energy_over_this_in_hse06_ev": 0.22, "unpaired_electrons": 2}], "unpaired_electrons_tried_in_either_method": [0, 2, 4], "starts": {"HSE06": 4, "r²SCAN": 18}, "largest_force_ev_per_angstrom": 0.017, "relaxed_positions_of_atoms_that_moved_over_0.15_angstrom": {"N6": [5.76, 0.5, 6.86], "N11": [5.41, 3.95, 7.08], "N14": [4.29, 7.72, 6.49], "N22": [5.1, 6.96, 9.06], "N28": [6.9, 8.54, 7.65], "N30": [4.39, 9.41, 8.63], "N34": [6.93, 5.02, 8.74], "Si69": [5.23, 8.16, 7.86], "Si77": [5.11, 0.32, 8.32], "Re112": [4.72, 5.15, 8.46]}}]}